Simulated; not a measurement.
{"formula": "ZrCu2Zn3", "space_group": "P6_3/mmc", "property": "plasma frequency and Fermi velocity", "method": {"name": "r²SCAN", "program": "The DFT code and BoltzTraP2 26.3.1", "known_error": "In our tests on 28 metals, its plasma frequencies missed the measured ones by 13% in the median and were mostly too high, most of all in the magnets Fe and FeSn, at 1.7 and 2.6 times the measured."}, "notes": ["BoltzTraP2 interpolated the bands from 260 irreducible k-points. The sums over the Fermi surface are at 300 K, without spin–orbit coupling. The plasma frequency is Drude's, unscreened. All electrons are taken to have one mean free path λ, which isn't calculated. Correlations that make electrons heavier are left out."], "caution": "The crystal's structure or ground state is in some doubt; see the notes after the results.", "structure": {"cell": {"a": 4.171, "c": 11.657}, "sites": [["Zr", "2b", 0, 0, 0.25], ["Cu", "4f", "1/3", "2/3", 0.1361], ["Zn", "2a", 0, 0, 0], ["Zn", "4f", "1/3", "2/3", 0.5901]], "relaxed_in": "r²SCAN", "starting_structure": "a calculated one from the Alexandria database"}, "values": {"plasma_frequency_eV": 4.46, "rms_fermi_velocity_1e5_m_per_s": 5.46, "resistivity_times_mean_free_path_1e-16_ohm_m2": 15.1, "lowest_plasma_frequency_eV": 3.71, "highest_plasma_frequency_eV": 4.79, "resistivity_times_mean_free_path_along_best_axis_1e-16_ohm_m2": 13.1, "resistivity_times_mean_free_path_along_worst_axis_1e-16_ohm_m2": 21.7}, "ground_state": {"method": "r²SCAN", "program": "dft", "energy_above_hull_meV_per_atom": 45, "magnetic_order": "none"}, "notes_on_the_results": {"notes": ["The plasma frequency is 4.79 eV in the ab plane and 3.71 along c, with a root mean square of 4.46. On their own k-mesh, these sums have 0.37 states per eV and atom at the Fermi level.", "The resistivity times λ is 13.1 × 10⁻¹⁶ Ω m² in the ab plane and 21.7 along c, with a harmonic mean of 15.1.", "The remaining notes are on the crystal's structure and ground state.", "Another structure of this formula, one from Alexandria in space group P6/mmm, lies 43 meV per atom below the crystal."]}, "run_times": {"this_property": ["r²SCAN single point with band energies (12 atoms, 400 k-points, bands at 48 k-points): 32 s on 4 vCPUs (Intel Xeon).", "r²SCAN single point with band energies, 4 runs (12 atoms, 400 k-points): from 18 s (bands at 120 k-points) to 34 s (bands at 320 k-points) on 16 vCPUs (Intel Xeon), summing to 1.7 min.", "BoltzTraP2, band interpolation and Boltzmann transport, 3 runs (12 atoms, 8 bands): from 5 s (48 irreducible k-points) to 7 s (260 irreducible k-points) on 4 vCPUs (Intel Xeon), summing to 18 s.", "Together these used 31 vCPU-minutes."]}}